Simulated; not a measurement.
{"material": "amorphous In₇₃Al₁₃Sn₈Ga₆ oxide", "family": "amorphous oxide semiconductors", "design": {"base": "In", "second": "Al", "second_percent": 13, "third": "Ga", "third_percent": 6, "fourth": "Sn", "fourth_percent": 8}, "nominal_atomic_percent": {"Al": 5.12, "Ga": 2.36, "In": 28.74, "O": 60.63, "Sn": 3.15}, "method": "One cell of this glass, which learned potentials quenched from the melt and DFT then relaxed. One cell's values scatter about the glass's. Springs kept the hot anions from pairing. So fast a quench leaves more disorder than a real glass has, and the composition may really crystallise or unmix. VASP then calculated the cells in r²SCAN+rVV10 at one k-point, without spin. A cell counts as relaxed if no force is over 0.15 eV/Å. A learned potential proposes how the ions follow a strain or a field, and directions in which it slides are pinned. That can leave one cell's modulus a fifth too high. The moduli are Voigt's averages, an upper bound. Neighbours are counted within 1.32 times the cation's usual distance to its three nearest anions, and their means are over the cations. The mean bond length averages each kind of bond's median. The formation energy is from the elements' crystals and molecules, whose runs had their own cutoff and k-meshes, with no correction. The electrons' responses are plain r²SCAN's. ε∞ is from our DFT code, by perturbation theory on a 3×3×3 mesh, with the cells as VASP had relaxed them. The ions' part of κ is VASP's, with Born charges from a finite field at one k-point. The spectrum is VASP's, of independent electrons on a 3×3×3 mesh, with the empty bands raised by HSE06's shift. Tauc's line is fitted where α is 30,000 to 200,000 per cm, and no gap is given where it ends well below the cells' lowest transitions. The index is at 633 nm, from our DFT code's ε∞, with that spectrum's dispersion.", "check_against_measurements": {"summary": "Against measurements on dense films and bulk glasses of oxides and oxynitrides, this method's mean error, and its root-mean-square error in a change, were: density 1% low and 5% (45 cases); Young's modulus 18% low and 21% (29 cases); index 1% high and 3% (34 cases); dielectric constant κ 3% low and 37% (76 cases); Tauc gap 13% low and 23% (31 cases, and 1 with no value). Over amorphous materials of all sorts, they were 1% high and 2% for 50 bond lengths, and 1% high and 13% for 53 coordination numbers. No formation energy or thermal conductivity was compared. Those cases had ε∞ from VASP's finite field at one k-point, so the index and κ with our DFT code's ε∞ haven't been compared with measurements.", "properties": {"density": {"bar": "met", "least_change_taken_as_resolved": "12%"}, "Young's modulus": {"bar": "missed, with an error in a change of 21% (23% among films), against a bar of 11% and 64% for predicting no change", "least_change_taken_as_resolved": "26%"}, "refractive index": {"bar": "missed, with an error in a change of 4.1% among films, against a bar of 3.5% and 19% for predicting no change", "least_change_taken_as_resolved": "7%"}, "dielectric constant κ": {"bar": "missed, with an error in a change of 37% (45% among films), against a bar of 15% and 90% for predicting no change", "least_change_taken_as_resolved": "57%"}, "mean bond length": {"bar": "missed, with an error in a change of 2.7% among films, against a bar of 2% and 22% for predicting no change", "least_change_taken_as_resolved": "4%"}, "mean coordination number": {"bar": "missed, with an error in a change of 13% (15% among films), against a bar of 10% and 69% for predicting no change", "least_change_taken_as_resolved": "17%"}}}, "atoms_in_the_cell": {"Al": 5, "Ga": 3, "In": 28, "O": 60, "Sn": 3}, "density_g_per_cm3": 6.365, "youngs_modulus_gpa": 123.234, "mean_coordination": 5.487, "mean_bond_length_angstrom": 2.094, "formation_energy_ev_per_atom": -1.981, "static_dielectric_constant": 14.483, "refractive_index": 2.108, "bulk_modulus_gpa": 115.8, "shear_modulus_gpa": 46.587, "electronic_dielectric_constant": 4.208, "hse06_gap_between_levels_at_gamma_ev": 2.269, "failures": [], "structure_from_the_learned_potential": {"cubic_cell_side_angstrom": 10.856, "positions_angstrom": {"Al": [[3.143, 7.618, 4.686], [8.127, 7.376, 5.177], [10.215, 5.245, 3.773], [5.729, 9.366, 4.689], [10.38, 1.385, 6.758]], "Ga": [[6.417, 5.84, 10.785], [2.235, 1.859, 1.34], [7.377, 4.778, 2.752]], "In": [[2.854, 4.467, 3.296], [5.705, 5.901, 5.223], [8.441, 1.448, 10.569], [7.128, 0.718, 7.149], [4.59, 0.324, 9.443], [10.682, 9.839, 0.913], [3.541, 7.943, 10.329], [9.601, 9.525, 8.178], [10.343, 4.123, 8.028], [2.67, 5.726, 7.329], [4.383, 10.515, 1.766], [1.972, 9.765, 7.321], [5.4, 4.126, 8.152], [2.695, 2.15, 6.503], [5.194, 8.393, 7.41], [5.317, 2.694, 0.762], [3.077, 4.815, 10.775], [8.571, 7.435, 2.286], [7.983, 6.494, 8.123], [10.576, 3.853, 0.707], [5.321, 2.028, 4.458], [7.997, 3.555, 5.644], [1.705, 10.415, 4.109], [0.145, 7.285, 6.194], [7.3, 9.168, 10.429], [0.327, 7.126, 9.814], [9.636, 10.204, 4.678], [7.317, 0.009, 2.79]], "O": [[5.524, 10.513, 7.752], [2.706, 0.19, 5.842], [9.122, 2.656, 7.095], [3.478, 2.898, 4.645], [9.723, 5.807, 9.015], [0.469, 9.319, 5.477], [10.046, 2.697, 9.742], [4.877, 6.187, 7.185], [3.872, 6.033, 4.353], [6.808, 8.057, 8.74], [0.545, 8.356, 8.075], [8.324, 10.432, 1.016], [7.154, 6.435, 3.664], [4.504, 3.586, 9.911], [3.497, 8.961, 8.525], [6.997, 4.992, 9.203], [2.248, 7.406, 6.17], [2.747, 0.529, 2.654], [4.211, 8.834, 5.337], [3.506, 3.313, 1.709], [2.806, 0.959, 8.464], [8.248, 8.882, 3.91], [0.845, 2.569, 7.497], [1.044, 5.601, 3.507], [0.22, 0.244, 8.071], [3.519, 3.851, 7.299], [6.508, 3.857, 4.146], [0.175, 1.286, 5.092], [6.277, 2.646, 6.653], [3.737, 1.077, 0.328], [2.26, 6.217, 9.337], [8.131, 10.782, 9.065], [2.999, 5.995, 1.664], [8.501, 1.154, 4.01], [1.68, 8.368, 0.383], [9.702, 8.727, 10.193], [5.082, 9.507, 10.85], [6.207, 0.188, 5.079], [5.733, 1.38, 2.449], [7.627, 5.596, 6.201], [10.491, 8.125, 2.143], [8.979, 7.927, 6.773], [9.68, 3.694, 4.366], [0.631, 5.312, 6.763], [6.467, 4.482, 1.223], [0.903, 2.894, 2.379], [5.726, 9.429, 2.923], [9.146, 5.266, 2.303], [4.724, 6.318, 10.397], [0.427, 5.786, 0.612], [9.686, 6.667, 4.62], [7.397, 7.283, 0.609], [6.516, 8.054, 5.657], [9.024, 0.061, 6.55], [1.647, 3.165, 10.611], [6.396, 1.535, 10.271], [9.151, 2.466, 1.499], [10.738, 10.82, 2.862], [2.296, 8.375, 3.343], [0.878, 0.675, 0.271]], "Sn": [[1.361, 7.065, 2.018], [1.106, 1.627, 9.369], [10.203, 1.975, 3.285]]}}, "structure_relaxed_by_dft": {"cubic_cell_side_angstrom": 10.835, "positions_angstrom": {"Al": [[3.141, 7.598, 4.668], [8.104, 7.354, 5.166], [10.198, 5.243, 3.77], [5.729, 9.337, 4.673], [10.355, 1.387, 6.759]], "Ga": [[6.405, 5.826, 10.748], [2.237, 1.859, 1.345], [7.372, 4.753, 2.736]], "In": [[2.829, 4.458, 3.279], [5.694, 5.86, 5.199], [8.425, 1.45, 10.557], [7.118, 0.715, 7.138], [4.577, 0.317, 9.413], [10.644, 9.83, 0.923], [3.535, 7.928, 10.315], [9.581, 9.504, 8.164], [10.314, 4.121, 8.029], [2.662, 5.706, 7.305], [4.376, 10.48, 1.76], [1.977, 9.763, 7.318], [5.378, 4.101, 8.13], [2.65, 2.15, 6.465], [5.179, 8.362, 7.39], [5.306, 2.678, 0.752], [3.068, 4.804, 10.745], [8.545, 7.43, 2.278], [7.961, 6.481, 8.096], [10.547, 3.86, 0.724], [5.288, 2.011, 4.444], [7.976, 3.53, 5.629], [1.724, 10.381, 4.105], [0.148, 7.274, 6.183], [7.283, 9.16, 10.401], [0.328, 7.122, 9.791], [9.619, 10.171, 4.675], [7.314, 0.02, 2.799]], "O": [[5.517, 10.478, 7.729], [2.726, 0.194, 5.827], [9.088, 2.645, 7.098], [3.457, 2.906, 4.629], [9.699, 5.812, 9.001], [0.48, 9.304, 5.473], [10.014, 2.703, 9.738], [4.875, 6.151, 7.16], [3.866, 6.015, 4.328], [6.789, 8.038, 8.721], [0.551, 8.346, 8.058], [8.318, 10.415, 1.022], [7.141, 6.417, 3.646], [4.486, 3.56, 9.883], [3.491, 8.934, 8.509], [6.99, 4.966, 9.169], [2.25, 7.384, 6.148], [2.758, 0.535, 2.665], [4.2, 8.821, 5.314], [3.513, 3.311, 1.707], [2.791, 0.94, 8.446], [8.217, 8.871, 3.906], [0.832, 2.574, 7.503], [1.045, 5.614, 3.51], [0.207, 0.252, 8.072], [3.489, 3.826, 7.287], [6.485, 3.836, 4.131], [0.211, 1.321, 5.11], [6.249, 2.633, 6.636], [3.727, 1.061, 0.326], [2.241, 6.197, 9.307], [8.118, 10.763, 9.052], [2.995, 5.995, 1.652], [8.491, 1.172, 4.03], [1.672, 8.372, 0.382], [9.677, 8.705, 10.182], [5.079, 9.479, 10.823], [6.206, 0.183, 5.061], [5.725, 1.372, 2.44], [7.626, 5.581, 6.171], [10.465, 8.125, 2.156], [8.959, 7.918, 6.753], [9.661, 3.697, 4.367], [0.612, 5.294, 6.739], [6.461, 4.458, 1.203], [0.916, 2.915, 2.4], [5.724, 9.405, 2.908], [9.147, 5.248, 2.286], [4.71, 6.295, 10.357], [0.426, 5.791, 0.615], [9.666, 6.671, 4.598], [7.377, 7.275, 0.6], [6.498, 8.022, 5.647], [9.014, 0.064, 6.536], [1.636, 3.163, 10.599], [6.384, 1.522, 10.229], [9.147, 2.448, 1.517], [10.729, 10.81, 2.875], [2.302, 8.364, 3.325], [0.881, 0.669, 0.281]], "Sn": [[1.357, 7.066, 2.008], [1.108, 1.626, 9.361], [10.2, 1.979, 3.301]]}}, "run_times": ["r²SCAN response to a field in our DFT code, 4 runs (99 atoms): 27 to 30 s each on one H100."]}